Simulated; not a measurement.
{"material": "amorphous SiO₂/largely crystalline HfO₂ with an oxide layer of 75% Gd and 25% Ca", "family": "dipole layers between amorphous silica and largely crystalline hafnia", "design": {"dopant": "Gd", "codopant": "Ca", "share": 25}, "added_cations_1e14_per_cm2": {"Ca": 1.81, "Gd": 5.44}, "method": "Learned potentials made this structure. NEP89 quenched the two films, and PET-MAD relaxed them, and then, with every mass set to 25 u, melted the middle of the stack at 5000 K, held it at 3200 K for 4.5 ps, cooled it to 1400 K in 9 ps and then to 100 K, and relaxed it. r²SCAN in VASP at 420 eV (PAW, Γ point, dipole correction) then relaxed it for up to 12 steps, towards 0.12 eV/Å. Atoms tagged 0 stayed where the potentials put them, and those tagged 2 moved as one body. A threshold shift is the vacuum step of a blank, which is the same stack with a layer of HfO₂, less this stack's. The learned potential is poor for open 4f shells, so it melted Y in place of Gd, and only the DFT relaxation tells the two apart. There Gd is trivalent, with its 4f electrons held in the core, so their levels are left out of the gap. Our DFT code has no PAW file of Eu, Gd or Yb with 4f in the core, so VASP calculated these cells. The undoped ones are our DFT code's.", "check_against_measurements": "This method missed its check: for six elements, differences between mean shifts were 0.32 V off, where 0.25 was allowed and predicting no change gives 0.44. That supports a large change's direction, and not its size. The other quantities are unchecked. No measured shift was compared for Ca. Measured with Gd alone, in other stacks: about −0.35 V from a cap of unknown dose, though +0.11 V without the gate's silicon overlayer (Caraveo-Frescas et al., Applied Physics Letters, 2012).", "limits": "There is no silicon channel, gate metal or fixed charge, and the layer was put at the interface by hand. The potentials have no explicit long-range electrostatics. PET-MAD's energies favour large dipoles more than r²SCAN's do, so it probably exaggerates differences between layers. The slab's free faces can set its gap. The melt's height is fixed by an assumed volume for each oxide, which the added thickness mostly repeats.", "note": "This is one small glass. Its step scatters from glass to glass by 0.6 to 1.2 V, depending on the layer, so only the mean of many is a prediction. A state's shares are of its weight inside VASP's PAW spheres, and another division would give other shares.", "zero_of_the_shifts": "The blank only adds HfO₂ to HfO₂, which should shift nothing, yet its vacuum step lies 0.26 ± 0.05 V from that of the stack with no layer, for an unknown cause. So the zero of these shifts is unsure by about that much, and those from the blank were mostly more negative than the measured ones.", "threshold_shift_of_all_cells_V": {"mean": -0.67, "standard_error": 0.079, "cells": 127, "mean_from_the_stack_with_no_layer": -0.409}, "r2SCAN": {"vacuum_step_hafnia_less_silica_eV": 0.274, "slab_gap_eV": 4.046, "highest_filled_state_shares": {"O": 0.95, "Si": 0.0, "Hf": 0.05, "Gd": 0.0, "Ca": 0.0}, "lowest_empty_state_shares": {"O": 0.58, "Si": 0.31, "Hf": 0.0, "Gd": 0.04, "Ca": 0.07}, "threshold_shift_V": -1.564, "largest_force_left_eV_per_angstrom": 0.147, "dopants": {"Ca": {"effective_coordination_number": 4.88, "oxygen_bond_angstrom": 2.358, "share_of_its_oxygens_on_Si": 0.83, "share_of_its_oxygens_on_Hf": 0.17}, "Gd": {"effective_coordination_number": 5.59, "oxygen_bond_angstrom": 2.3, "share_of_its_oxygens_on_Si": 0.44, "share_of_its_oxygens_on_Hf": 0.56}}, "Si_O_Si_bridges": 43, "oxygens_on_one_Si": 10, "O_O_bonds": 0}, "structure_from_the_learned_potentials": {"cell_angstrom": [10.5, 10.5, 29.0], "elements": "O Si O Si O O O Si Si Si Si O O O O O O O Si O O O O O O O O Si Si O O O Si Si Si Si O O O O O Si O Si Si O O Si O O O Si Si Si O O Si O O O O O O O O O O Si Si O O Si O O O Hf Hf O O O O Hf Hf O O Hf O O O Hf Hf O Hf O O O O O O Hf Hf Hf O Hf Hf O O O O O O O O O Hf Hf Hf O O O O Hf Hf O O O Hf O O Hf O Hf Hf O Hf O O O O Hf O O O O Gd O Gd O O O Gd O Gd O Gd O O Ca O O Gd Ca O", "tags": "0001110010001000011100110010001011000011000011100001111111001111101111101221112211222212211111211122221112111111111222212222221111212121221222221111111111111111111", "positions_angstrom": [[5.39, 8.342, 5.874], [2.246, 3.444, 5.958], [2.34, 6.485, 7.942], [3.455, 8.947, 11.018], [9.118, 5.128, 10.788], [8.51, 7.8, 12.452], [1.194, 2.421, 5.24], [0.856, 8.887, 6.456], [7.874, 4.282, 10.065], [4.861, 2.137, 6.572], [2.404, 6.354, 6.313], [0.125, 1.775, 7.565], [9.557, 9.419, 10.538], [1.341, 10.381, 6.019], [5.27, 7.155, 8.19], [6.27, 3.005, 6.584], [5.158, 4.375, 8.433], [3.51, 3.918, 10.202], [1.848, 1.192, 11.261], [3.394, 4.403, 15.458], [3.773, 2.955, 5.665], [7.704, 4.504, 8.468], [0.628, 8.491, 12.53], [3.605, 8.5, 12.564], [3.962, 6.274, 5.944], [1.108, 8.76, 8.054], [2.562, 7.884, 10.156], [6.443, 4.4, 7.437], [5.823, 9.786, 6.488], [7.312, 9.922, 5.899], [7.304, 0.276, 10.316], [1.628, 7.661, 5.718], [4.236, 5.005, 14.252], [6.95, 1.716, 11.005], [0.986, 2.712, 8.545], [5.941, 8.342, 9.045], [6.418, 5.698, 6.445], [5.719, 9.681, 8.116], [2.851, 10.435, 10.968], [0.4, 0.261, 14.922], [4.353, 1.982, 8.124], [0.433, 1.247, 6.062], [5.031, 0.62, 6.014], [8.786, 10.09, 6.451], [10.168, 0.784, 13.565], [4.928, 8.603, 10.309], [5.711, 7.038, 12.325], [1.553, 7.498, 8.955], [9.752, 8.802, 6.188], [9.444, 0.815, 5.6], [1.853, 4.984, 5.623], [2.692, 3.917, 11.664], [0.167, 5.107, 10.267], [4.867, 7.838, 13.409], [0.576, 0.913, 12.189], [2.625, 2.376, 12.086], [9.651, 8.874, 12.127], [5.556, 2.287, 10.321], [0.121, 3.906, 9.192], [8.699, 10.322, 8.067], [7.496, 8.296, 9.401], [6.626, 4.959, 10.807], [6.835, 1.788, 12.568], [0.401, 6.573, 9.621], [1.529, 1.809, 9.782], [2.088, 3.343, 7.557], [1.286, 4.691, 11.365], [8.319, 9.76, 9.572], [4.621, 3.067, 9.304], [8.105, 2.73, 10.399], [9.093, 10.098, 13.161], [5.295, 6.881, 6.588], [6.031, 9.25, 18.014], [7.821, 0.514, 23.756], [7.493, 9.264, 21.942], [4.881, 5.704, 19.672], [7.466, 0.498, 18.269], [0.936, 7.572, 20.088], [10.262, 0.519, 23.705], [4.964, 9.271, 21.746], [0.796, 2.029, 17.94], [9.327, 5.428, 15.853], [1.131, 4.014, 22.231], [2.57, 4.013, 23.758], [5.012, 7.519, 23.704], [8.967, 5.764, 23.331], [8.874, 0.452, 19.806], [7.821, 4.014, 23.76], [2.244, 2.264, 21.943], [10.085, 2.3, 19.661], [7.45, 7.455, 18.354], [8.932, 7.428, 19.807], [7.446, 3.957, 18.311], [6.136, 0.446, 20.003], [2.571, 0.513, 23.757], [0.258, 4.096, 16.103], [6.178, 5.696, 18.164], [0.9, 0.571, 20.13], [7.493, 2.266, 21.944], [3.716, 5.764, 23.332], [3.716, 9.263, 23.331], [6.381, 4.016, 22.232], [9.739, 7.39, 15.411], [10.196, 5.717, 19.578], [9.948, 9.225, 19.616], [2.243, 9.264, 21.943], [3.382, 2.048, 17.892], [6.151, 7.582, 20.075], [7.955, 3.803, 16.324], [8.871, 4.08, 19.753], [0.845, 3.967, 20.097], [3.688, 4.226, 19.144], [6.176, 2.273, 18.117], [8.701, 2.205, 18.148], [4.696, 2.35, 19.477], [1.13, 0.514, 22.232], [8.967, 2.265, 23.333], [10.262, 4.02, 23.701], [10.216, 2.271, 21.747], [8.786, 5.8, 17.865], [7.822, 7.514, 23.757], [1.131, 7.514, 22.229], [8.966, 9.264, 23.332], [2.571, 7.513, 23.755], [10.215, 9.274, 21.746], [10.215, 5.773, 21.746], [4.789, 9.356, 19.613], [8.568, 4.87, 14.072], [8.584, 9.171, 17.975], [2.018, 7.711, 18.17], [2.243, 5.763, 21.943], [2.2, 0.546, 18.528], [6.381, 7.514, 22.231], [3.443, 9.495, 17.986], [6.38, 0.514, 22.231], [0.837, 9.391, 18.108], [7.494, 5.764, 21.945], [10.262, 7.519, 23.702], [3.756, 7.327, 19.154], [3.716, 2.263, 23.333], [4.966, 2.27, 21.749], [5.011, 4.018, 23.704], [5.012, 0.516, 23.703], [4.965, 5.773, 21.748], [9.82, 2.005, 16.234], [4.268, 6.678, 14.429], [7.312, 2.995, 14.326], [1.131, 5.876, 18.096], [3.524, 4.851, 12.674], [5.743, 4.499, 13.985], [8.158, 9.005, 15.315], [2.614, 7.663, 16.294], [4.793, 8.164, 16.386], [9.398, 2.131, 13.999], [7.58, 5.969, 12.578], [7.921, 0.565, 16.193], [5.535, 8.894, 14.424], [4.692, 5.986, 10.618], [3.612, 0.578, 19.984], [6.985, 7.512, 16.331], [2.218, 3.956, 17.307], [1.148, 8.428, 14.684], [6.101, 3.965, 20.113]]}, "structure_after_r2SCAN": {"cell_angstrom": [10.5, 10.5, 29.0], "elements": "O Si O Si O O O Si Si Si Si O O O O O O O Si O O O O O O O O Si Si O O O Si Si Si Si O O O O O Si O Si Si O O Si O O O Si Si Si O O Si O O O O O O O O O O Si Si O O Si O O O Hf Hf O O O O Hf Hf O O Hf O O O Hf Hf O Hf O O O O O O Hf Hf Hf O Hf Hf O O O O O O O O O Hf Hf Hf O O O O Hf Hf O O O Hf O O Hf O Hf Hf O Hf O O O O Hf O O O O Gd O Gd O O O Gd O Gd O Gd O O Ca O O Gd Ca O", "tags": "0001110010001000011100110010001011000011000011100001111111001111101111101221112211222212211111211122221112111111111222212222221111212121221222221111111111111111111", "positions_angstrom": [[5.39, 8.342, 5.874], [2.246, 3.444, 5.958], [2.34, 6.485, 7.942], [3.48, 8.913, 11.001], [9.152, 5.061, 10.791], [8.778, 7.61, 12.354], [1.194, 2.421, 5.24], [0.856, 8.887, 6.456], [7.911, 4.224, 10.054], [4.861, 2.137, 6.572], [2.404, 6.354, 6.313], [0.125, 1.775, 7.565], [9.629, 9.315, 10.414], [1.341, 10.381, 6.019], [5.27, 7.155, 8.19], [6.27, 3.005, 6.584], [5.158, 4.375, 8.433], [3.539, 3.883, 10.186], [1.962, 1.168, 11.177], [3.795, 4.272, 15.354], [3.773, 2.955, 5.665], [7.704, 4.504, 8.468], [0.846, 8.464, 12.272], [3.645, 8.4, 12.534], [3.962, 6.274, 5.944], [1.108, 8.76, 8.054], [2.614, 7.872, 10.102], [6.443, 4.4, 7.437], [5.823, 9.786, 6.488], [7.312, 9.922, 5.899], [7.341, 0.203, 10.31], [1.628, 7.661, 5.718], [4.544, 4.922, 14.126], [6.999, 1.658, 10.963], [0.986, 2.712, 8.545], [5.941, 8.342, 9.045], [6.418, 5.698, 6.445], [5.719, 9.681, 8.116], [2.988, 10.436, 10.921], [0.59, 0.047, 14.699], [4.353, 1.982, 8.124], [0.433, 1.247, 6.062], [5.031, 0.62, 6.014], [8.786, 10.09, 6.451], [10.322, 0.631, 13.382], [4.947, 8.618, 10.293], [5.85, 7.079, 12.134], [1.553, 7.498, 8.955], [9.752, 8.802, 6.188], [9.444, 0.815, 5.6], [1.853, 4.984, 5.623], [2.76, 3.894, 11.662], [0.201, 5.092, 10.29], [5.026, 7.814, 13.276], [0.668, 0.79, 11.997], [2.668, 2.348, 12.07], [9.819, 8.746, 11.976], [5.604, 2.239, 10.286], [0.121, 3.906, 9.192], [8.699, 10.322, 8.067], [7.505, 8.259, 9.34], [6.66, 4.86, 10.811], [6.915, 1.723, 12.524], [0.424, 6.557, 9.638], [1.63, 1.81, 9.72], [2.088, 3.343, 7.557], [1.358, 4.686, 11.364], [8.345, 9.701, 9.545], [4.654, 3.046, 9.306], [8.148, 2.657, 10.318], [9.234, 9.963, 12.999], [5.295, 6.881, 6.588], [6.599, 9.151, 17.802], [8.384, 0.402, 23.48], [8.056, 9.152, 21.667], [5.429, 5.588, 19.416], [7.981, 0.41, 18.052], [1.48, 7.475, 19.826], [10.825, 0.407, 23.429], [5.528, 9.158, 21.471], [1.328, 1.89, 17.698], [9.793, 5.315, 15.634], [1.694, 3.902, 21.956], [3.133, 3.901, 23.482], [5.575, 7.407, 23.429], [9.53, 5.652, 23.056], [9.413, 0.308, 19.54], [8.384, 3.902, 23.484], [2.807, 2.152, 21.668], [10.641, 2.189, 19.424], [7.98, 7.339, 18.112], [9.46, 7.348, 19.544], [7.99, 3.855, 18.15], [6.673, 0.344, 19.755], [3.134, 0.401, 23.482], [0.725, 4.001, 15.849], [6.741, 5.588, 17.926], [1.439, 0.469, 19.88], [8.056, 2.153, 21.669], [4.279, 5.651, 23.057], [4.28, 9.15, 23.056], [6.944, 3.904, 21.957], [10.327, 7.226, 15.21], [10.717, 5.626, 19.333], [10.494, 9.121, 19.36], [2.806, 9.152, 21.667], [3.932, 1.909, 17.682], [6.678, 7.468, 19.812], [8.463, 3.695, 16.187], [9.437, 3.989, 19.547], [1.41, 3.849, 19.778], [4.25, 4.086, 18.962], [6.713, 2.166, 17.899], [9.221, 2.112, 17.983], [5.237, 2.23, 19.25], [1.693, 0.402, 21.956], [9.53, 2.153, 23.057], [10.825, 3.907, 23.426], [10.779, 2.159, 21.472], [9.314, 5.701, 17.652], [8.385, 7.402, 23.481], [1.694, 7.402, 21.954], [9.53, 9.152, 23.056], [3.134, 7.401, 23.48], [10.778, 9.161, 21.47], [10.778, 5.661, 21.47], [5.351, 9.264, 19.382], [8.888, 4.728, 13.947], [9.139, 9.055, 17.657], [2.523, 7.605, 17.921], [2.806, 5.651, 21.667], [2.751, 0.427, 18.315], [6.944, 7.402, 21.956], [3.98, 9.379, 17.8], [6.943, 0.402, 21.955], [1.377, 9.305, 17.875], [8.057, 5.651, 21.67], [10.825, 7.407, 23.427], [4.332, 7.141, 18.726], [4.279, 2.151, 23.058], [5.529, 2.158, 21.473], [5.574, 3.906, 23.429], [5.575, 0.404, 23.428], [5.528, 5.661, 21.472], [10.281, 1.957, 16.03], [4.59, 6.576, 14.288], [7.567, 2.803, 14.338], [1.619, 5.8, 17.854], [3.685, 4.79, 12.626], [6.053, 4.444, 13.824], [8.838, 8.929, 15.284], [3.037, 7.656, 16.047], [5.254, 8.065, 16.239], [9.641, 2.017, 13.805], [7.664, 5.856, 12.625], [8.321, 0.568, 16.002], [5.643, 8.908, 14.254], [4.76, 5.944, 10.546], [4.162, 0.46, 19.764], [7.512, 7.394, 16.067], [2.666, 3.812, 17.23], [1.65, 8.296, 14.367], [6.661, 3.861, 19.859]]}, "run_times": ["melt and quench of 2 cells with the learned potential PET-MAD, 64 runs (163 atoms): 2,271 to 5,568 s each on 4 vCPUs (AMD EPYC, Intel Xeon).", "r²SCAN relaxation in VASP, 127 runs (163 atoms): 936 to 10,244 s each on 16 vCPUs (AMD EPYC, Intel Xeon).", "HSE06 single point in VASP, 4 runs (163 atoms): 1,462 to 2,427 s each on 16 vCPUs (AMD EPYC, Intel Xeon)."]}